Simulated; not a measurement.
{"formula": "NiIrCuGa", "space_group": "Pmmm", "property": "optical response and colour of a metal", "method": {"name": "r²SCAN", "program": "dft", "known_error": "In our tests on 21 metals, its reflectance near 633 nm missed the measured one by 4 percentage points in the median, but by 19 to 28 in copper, TiN and AuAl₂, and in an earlier test by 38 in VN."}, "notes": ["The spectrum is that of independent particles, without local fields or spin–orbit coupling. The free electrons' damping isn't calculated, but taken as 0.1 eV. The transitions between bands are smeared by 0.1 eV, and their lifetimes, which would smooth peaks and dips, are left out.", "A reflectance is a flat surface's at normal incidence, and the colour is that of its mirror reflection in daylight. They and ε are means over polarisations. The film is free-standing and has that mean ε, and the sunlight is AM1.5G. The sphere is far smaller than the wavelength, and a value for a range is a mean over photon energy.", "r²SCAN puts the filled d bands of Cu too high, so any transitions from them begin too low, in a true metal by some tenths of an eV.", "The lowest plasmon is taken as the first energy at which ε₁ rises through zero with an ε₂ under 2, or under 5 if that zero is sharp. The strongest peak of energy loss can lie far higher. Over 8 eV ε₁ often grazes zero, so the plasmon can be many eV wide, and another zero could have counted. Its energy hasn't been tested against measurement."], "values": {"unscreened_plasma_energy_of_free_electrons_eV": 5.3, "least_unscreened_plasma_energy_over_polarisations_eV": 5.07, "polarisation_of_plasmon_and_onset": "none, as they are those of the mean ε", "lowest_plasmon_eV": 18.14, "interband_onset_eV": null, "reflectance_percent": {"450 nm": 55, "550 nm": 56, "633 nm": 58, "650 nm": 59}, "permittivity_at_633_nm": {"ε1": -4.8, "ε2": 19}, "interband_ε2": {"0.5 eV": 99, "0.75 eV": 47, "1 eV": 32, "1.25 eV": 23, "1.5 eV": 23, "2 eV": 18, "3 eV": 11, "5 eV": 6.9}, "plasmonic_quality_−ε1/ε2_at_633_nm": 0.26, "colour_CIELAB": {"L*": 80, "a*": 0, "b*": 1, "C*": 2}, "sunlight_absorbed_by_an_opaque_piece_percent": 36, "daylight_through_a_10_nm_film_percent": 24, "width_of_hyperbolic_range_eV": 0.0, "absorption_of_a_small_sphere_in_water_um2_per_um3": {"400 to 700 nm": 17, "700 to 1350 nm": 5.2}, "mean_interband_ε2_from_800_to_2500_nm": 39}, "structure": {"cell": {"a": 3.493, "b": 3.756, "c": 3.804}, "sites": [["Ni", "1a", 0, 0, 0], ["Ir", "1g", 0, 0.5, 0.5], ["Cu", "1f", 0.5, 0.5, 0], ["Ga", "1d", 0.5, 0, 0.5]], "relaxed_in": "r²SCAN", "starting_structure": "a calculated one from the Alexandria database"}, "ground_state": {"method": "r²SCAN", "program": "dft", "energy_above_hull_meV_per_atom": 48, "magnetic_order": "none"}, "notes_on_the_results": {"notes": ["The free electrons' plasma energy is 5.30 eV (5.6 along a, 5.2 along b and 5.1 along c). The mean ε₁ first rises through zero at 4.73 eV, but with an ε₂ of 6.8 that is too damped to count as a plasmon. The lowest zero that is sharp, or has little loss, is the plasmon at 18.14 eV.", "Up to 8 eV, the mean ε₂ of the transitions between bands has a local peak of 8.1 at 5.4 eV. It is already over 1 at 0.3 eV, the lowest energy that is looked at, so no onset is given. A clear window, in which it stays under 1 just above the plasmon, is looked for only where the plasmon lies under 5 eV.", "At 633 nm, by axis, ε is −11 + 18i along a, 0.50 + 18i along b and −3.8 + 20i along c. Depending on the polarisation, it reflects 66% along a, 51% along b and 58% along c, a contrast of 15 points.", "The absorption of a small sphere of it in water has no strong, clear peak between 0.5 and 5 eV, but rises to 53 μm² per μm³ by 5 eV. The sphere's plasmon needs ε₁ near −3.5 and a small ε₂.", "From 6.37 eV to 8 eV, the highest that is looked at, ε₁ is negative for one polarisation and positive for another, and that is the widest of several such stretches. But to count as hyperbolic it has to be larger in size than ε₂ in both, and no such range is 0.05 eV wide. Within that stretch it comes nearest at 7.84 eV, where ε is −0.99 + 5.1i along a, −1.5 + 5.2i along b and 1.1 + 5.5i along c."]}, "run_times": {"this_property": ["r²SCAN single point with independent-particle optics (4 atoms, 1,152 k-points, 576-point k-mesh for the optics, 62 bands, k·p interpolation between the k-points): 1.9 min on 4 vCPUs (Intel Xeon)."]}}